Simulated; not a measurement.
{"formula": "ScMg2", "space_group": "Cmcm", "property": "magnetic ground state among collinear orders", "method": {"name": "r²SCAN", "program": "dft", "known_error": "On metals with no moment on V to Ni or in an f shell in our tests, it told rightly whether a magnet has a net moment or is an antiferromagnet in 4 of 7, gave moments to 7 of 18 that have no magnetic order, and made weak magnets' moments several times too large. Its competing phases and elements may have used any of our builds. Put on one zero, their energies agreed within 0.13 meV per atom in nine of ten, but about one magnetic run in fifty ended in another state."}, "notes": ["The moments are spins alone, and a site's is that within a sphere whose radius is about 0.4 of its atom's shortest bond."], "caution": "Some of these results are doubtful; see the notes after them.", "structure": {"cell": {"a": 3.283, "b": 16.404, "c": 5.173}, "sites": [["Sc", "4c", 0, 0.0583, 0.25], ["Mg", "4c", 0, 0.3909, 0.25], ["Mg", "4c", 0, 0.7263, 0.25]], "relaxed_in": "r²SCAN", "starting_structure": "a calculated one from the Materials Project"}, "values": {"magnetic_order": "ferromagnetic", "kind_of_order_is_decided_in_this_method": false, "net_moment_μB_per_formula_unit": 0.2, "magnetisation_T": 0.033, "site_moments_μB": {"Sc": 0.12}, "spin_polarisation_at_fermi_level_percent": -2, "list_of_orders": [{"order": "parallel spins", "energy_meV_per_magnetic_atom": -1.6}, {"order": "no moments", "energy_meV_per_magnetic_atom": 0}]}, "ground_state": {"method": "r²SCAN", "program": "dft", "energy_above_hull_meV_per_atom": 15}, "notes_on_the_results": {"notes": ["By their coarse meshes of k-points, the list's energies can be several meV off.", "The polarisation is averaged over about 0.1 eV, and is negative since it favours the minority spin.", "Another structure of this formula, one built by analogy in space group I4/mmm, lies 8 meV per atom below the crystal.", "The magnetic order is undecided, since the lowest states are too close to rank with confidence. The values are for one of them. DFT often gives a metal weak moments that the real one lacks, so this one's may not be real.", "This is the lowest state found from seven collinear starts. The list's distances and energies, per Sc, are from rougher runs with fewer k-points, on the structure relaxed from parallel spins. With the full k-points, and relaxed only where that promised a gain, the best other state lies 1.2 meV per Sc higher."]}}